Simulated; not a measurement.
{"material": "amorphous Zr₂Al₂O₇", "defect": "holes trapped by the film itself, singly and as a closed-shell pair", "method": "These results are calculated by density functional theory, in the hybrid HSE06 unless a key names another functional. The film is modelled by 6 periodic cells, with no surface, which were chosen from 8 for a low energy and a wide gap. First the learned potential PET-MAD-S 1.6 quenched them from the melt at about 60 K/ps, with springs to keep hot anions from pairing. r²SCAN then aged each by keeping whichever of over 100 local disturbances lowered it, and r²SCAN+rVV10 relaxed it to zero stress. Plain r²SCAN then relaxed its atoms once more. Each site is one cell, with the deepest trap that was found in it at each charge. A pair can lie elsewhere than a single carrier, or switch several bonds, so U needn't be one trap's. Our plane-wave PAW DFT code relaxed each charge at fixed volume and spin, first in r²SCAN (500 eV) from distorted starts and from the neighbouring charges' structures, and then in HSE06 (450 eV) from the best of those, at Γ. Spin–orbit coupling and zero-point motion are left out. Charged cells have Kumagai and Oba's correction, and vertical levels that of Gake et al., both in our own code, with the film's dielectric constants from perturbation theory in r²SCAN, at Γ in one to three of its cells.", "known_error": "In our tests, mostly on vacancies, H and main-group guests in oxides and nitrides, a site's thermodynamic level in HSE06 moved by 0.05 eV in VASP at the same structures (root mean square), by 0.2 in a cell four times as large, and by 0.2 with 60% more starts, which moved a mean of six sites by 0.1. Most hardly moved, and a few by 1 eV or more. Those starts moved HSE06's vertical levels by 0.4 eV, and formation energies in both HSE06 and r²SCAN by 0.2, apart from two sites in Si₃N₄. Where we compared them, HSE06's gaps of such cells lay from about 1.5 eV under measured ones (SiO₂ and AlN) to about 1 over (Nb₂O₅), so whether a level near an edge is in a real film's gap isn't settled.", "check_against_measurements": "In HSE06, eleven vertical levels in amorphous oxides were 0.9 eV from measured absorption, photoemission and detrapping energies (root mean square), which misses our bar of 0.6, though an absorption also has the attraction that these leave out. The error in a change was 1.2 eV, against 2.1 for predicting none. HSE06's thermodynamic levels in two silicate glasses failed against redox potentials in melts: under 80% of pairs were in order, and changes were worse than predicting none. A melt compensates each charge and these cells don't, and the errors follow the defect's charge, by about 1 eV for each unit.", "definitions": "A level is the Fermi level at which two relaxed charges are equal in energy, whatever barrier lies between them. A vertical level keeps the atoms of its first charge, and has no attraction between electron and hole. Each method's edges are its own highest filled and lowest empty levels of the same cell with nothing added. They can be tail states, and they and the film's own traps can lie on the miscoordinated atoms that a fast quench leaves. U is the level at which a charge gains an electron less that at which it loses one. A carrier counts as spread if under about half of it lies in a sphere of 15 atoms' volume. So small a cell can't hold a shallow, hydrogen-like state. A state with no unpaired electron is spin-restricted. Each method has its own state of each charge, which is the lowest that it found, except that one with a spread carrier has to be 0.7 eV lower to count. Charges that weren't tried can be lower, as the film itself can trap further carriers. A bond is any contact within 0.45 Å of the covalent radii's sum that no third atom bridges at over 80°. An atom's spin or share is that in its Voronoi cell.", "charges_tried": ["+2", "+1", "0"], "site": "4 of 6", "the_host_cells_atoms_by_number_of_bonds_in_r2scan": {"Al": {"4": 10, "5": 8, "6": 2}, "O": {"2": 2, "3": 54, "4": 13, "5": 1}, "Zr": {"5": 1, "6": 8, "7": 10, "8": 1}}, "structure_before_relaxing_made_from_the_r2scan_host": {"lattice_angstrom": [[10.825, 0.363, -0.146], [0.36, 10.8, 0.11], [-0.147, 0.114, 10.931]], "positions_angstrom": {"Al1": [8.62, 1.6, 8.9], "Al2": [7.58, 10.21, 0.3], "Al3": [9.9, 3.07, 6.56], "Al4": [7.28, 7.01, 9.49], "Al5": [2.55, 7.29, 1.94], "Al6": [4.23, 2.61, 1.33], "Al7": [7.4, 5.77, 1.21], "Al8": [0.47, 0.32, 7.69], "Al9": [0.63, 0.97, 4.49], "Al10": [3.41, 1.1, 4.15], "Al11": [5.43, 6.5, 3.53], "Al12": [4.3, 4.5, 7.26], "Al13": [2.96, 9.18, 3.81], "Al14": [6.0, 3.12, 3.83], "Al15": [-0.04, 1.85, 0.77], "Al16": [7.26, 8.46, 2.86], "Al17": [5.66, 9.37, 5.38], "Al18": [8.4, 4.58, 8.65], "Al19": [2.14, 2.72, 6.81], "Al20": [8.94, 8.15, 7.1], "O21": [10.21, 2.54, 4.97], "O22": [6.53, 9.32, 1.5], "O23": [3.67, 8.76, 9.24], "O24": [0.43, 10.71, 1.55], "O25": [4.21, 10.71, 0.08], "O26": [4.81, 0.51, 8.17], "O27": [4.79, 2.16, 4.75], "O28": [2.15, 1.82, 5.27], "O29": [8.53, 4.0, 7.0], "O30": [3.69, 6.69, 3.3], "O31": [4.61, 6.11, 6.29], "O32": [0.76, 6.1, 5.64], "O33": [2.18, 10.78, 3.63], "O34": [6.29, 4.76, 0.22], "O35": [-0.23, 4.74, 3.29], "O36": [3.4, 4.2, 1.33], "O37": [8.05, 9.9, 3.7], "O38": [4.32, 10.17, 4.61], "O39": [8.63, 4.89, 4.64], "O40": [10.26, 11.22, 3.91], "O41": [4.17, 5.38, 8.77], "O42": [3.5, 7.03, 0.4], "O43": [6.34, 9.62, 10.0], "O44": [1.32, 6.0, 1.52], "O45": [7.97, 8.26, 8.53], "O46": [9.11, 2.29, 1.45], "O47": [7.23, 1.41, 7.67], "O48": [8.36, 7.0, 5.92], "O49": [5.66, 8.69, 7.03], "O50": [9.15, 9.68, 1.04], "O51": [2.59, 8.17, 5.22], "O52": [3.8, 2.76, 7.63], "O53": [1.46, 5.86, 9.66], "O54": [1.82, 1.6, 0.18], "O55": [6.36, 6.85, 2.08], "O56": [3.65, 8.99, 2.11], "O57": [10.57, 7.65, 7.48], "O58": [10.7, 8.15, 10.39], "O59": [1.82, 1.35, 8.07], "O60": [0.53, 3.49, 7.22], "O61": [8.59, 10.71, 9.57], "O62": [8.31, 6.47, 10.85], "O63": [1.35, 8.34, 2.83], "O64": [5.57, 7.18, 9.95], "O65": [4.28, 2.88, 10.47], "O66": [8.04, 4.44, 2.07], "O67": [5.87, 3.84, 6.74], "O68": [10.41, 8.63, 4.76], "O69": [6.79, 1.08, 0.3], "O70": [8.05, 3.19, 9.64], "O71": [8.78, 9.86, 6.69], "O72": [3.44, 1.49, 2.39], "O73": [2.33, 7.25, 7.62], "O74": [7.53, 2.31, 4.31], "O75": [1.0, 10.54, 6.13], "O76": [5.95, 4.93, 4.22], "O77": [0.12, 3.72, 0.63], "O78": [2.59, 4.58, 6.71], "O79": [10.08, 1.5, 10.01], "O80": [9.78, 1.59, 7.48], "O81": [2.48, 4.45, 4.0], "O82": [8.9, 7.62, 2.83], "O83": [6.11, 8.03, 4.27], "O84": [0.55, 2.24, 2.78], "O85": [1.88, 9.37, 0.04], "O86": [9.94, 5.39, 8.88], "O87": [7.17, 5.76, 8.25], "O88": [0.75, 9.53, 8.53], "O89": [5.77, 2.88, 2.13], "O90": [6.55, 10.82, 5.9], "Zr91": [4.49, 7.41, 8.03], "Zr92": [0.79, 5.48, 7.75], "Zr93": [1.76, 7.99, 9.61], "Zr94": [8.18, 0.37, 4.97], "Zr95": [7.35, 2.85, 0.66], "Zr96": [2.52, 10.81, 1.46], "Zr97": [4.41, 5.19, -0.19], "Zr98": [9.41, 3.4, 3.21], "Zr99": [10.46, 10.26, 10.58], "Zr100": [5.48, 1.82, 6.74], "Zr101": [9.79, 6.57, 4.32], "Zr102": [1.53, 4.06, 2.33], "Zr103": [7.21, 5.27, 6.0], "Zr104": [2.76, 5.99, 5.14], "Zr105": [10.26, 9.55, 2.82], "Zr106": [10.56, 6.12, 10.76], "Zr107": [4.77, 8.91, 11.19], "Zr108": [3.39, 1.39, 9.45], "Zr109": [0.95, 8.51, 6.37], "Zr110": [7.04, 10.16, 8.16]}}, "gap_in_hse06_ev": 5.17, "gap_in_r2scan_ev": 4.0, "levels": [{"charges": "+2/+1", "above_valence_edge_in_hse06_ev": 1.6, "below_conduction_edge_in_hse06_ev": 3.57, "above_valence_edge_in_r2scan_ev": 0.56}, {"charges": "+1/0", "above_valence_edge_in_hse06_ev": 0.8, "below_conduction_edge_in_hse06_ev": 4.37, "above_valence_edge_in_r2scan_ev": 0.11}, {"charges": "+2/0", "above_valence_edge_in_hse06_ev": 1.2, "below_conduction_edge_in_hse06_ev": 3.97, "above_valence_edge_in_r2scan_ev": 0.34}], "vertical_levels": [{"from_charge": "+1", "to_charge": "0", "above_valence_edge_in_hse06_ev": 2.37, "below_conduction_edge_in_hse06_ev": 2.81}], "u_by_charge_in_hse06_ev": {"+1": -0.8}, "states_in_hse06": [{"charge": "+2", "unpaired_electrons": 0, "carriers": "bound", "lowest_of_the_charges_tried_at_fermi_levels": "below 1.20 eV", "correction_included_in_hse06_ev": 0.37, "new_bonds_between_anions": ["O44–O63 at 1.49 Å"], "trapped_pairs": [{"what": "two holes, in a new bond", "mainly_on": [{"atom": "O44", "bonds": "O at 1.49, Al at 1.87, Zr at 2.38, Zr at 2.39 Å"}, {"atom": "O63", "bonds": "O at 1.49, Al at 1.90, Zr at 2.70 Å"}]}], "other_minima": [{"uncorrected_energy_over_this_in_hse06_ev": 0.14, "unpaired_electrons": 0}], "unpaired_electrons_tried_in_either_method": [0], "starts": {"HSE06": 2, "r²SCAN": 12}, "largest_force_ev_per_angstrom": 0.04, "relaxed_positions_of_atoms_that_moved_over_0.15_angstrom": {"Al5": [2.82, 7.17, 2.03], "Al13": [3.13, 9.33, 3.96], "Al15": [-0.24, 2.11, 0.55], "O21": [10.0, 2.33, 5.11], "O22": [6.36, 9.36, 1.5], "O24": [0.4, 10.13, 1.77], "O25": [4.09, 10.76, 0.15], "O26": [4.98, 0.55, 8.12], "O30": [3.84, 6.51, 3.32], "O38": [4.4, 10.31, 4.68], "O39": [8.83, 4.84, 4.72], "O47": [7.38, 1.42, 7.55], "O50": [8.94, 9.64, 1.02], "O51": [2.55, 8.12, 5.06], "O54": [1.5, 1.8, 0.67], "O56": [3.33, 8.89, 2.24], "O63": [1.07, 7.03, 2.73], "O68": [10.53, 8.56, 4.61], "O76": [6.11, 4.95, 4.27], "O77": [0.03, 3.88, 0.65], "O80": [9.93, 1.59, 7.63], "O84": [0.48, 2.23, 3.13], "O85": [1.82, 9.56, -0.09], "Zr94": [8.24, 0.5, 5.04], "Zr96": [2.36, 10.84, 1.5], "Zr99": [10.35, 10.19, 10.68], "Zr101": [9.91, 6.54, 4.21], "Zr102": [1.51, 3.79, 2.33], "Zr103": [7.36, 5.24, 6.02], "Zr105": [9.92, 9.53, 2.87], "Zr106": [10.48, 6.18, 10.65], "Zr108": [3.61, 1.3, 9.34]}}, {"charge": "+1", "unpaired_electrons": 1, "carriers": "bound", "correction_included_in_hse06_ev": 0.11, "atoms_with_most_spin": [{"atom": "O54", "spin": 0.8, "bonds": "Al at 1.95, Zr at 2.16, Zr at 2.77 Å"}, {"atom": "O79", "spin": 0.14, "bonds": "Al at 1.84, Al at 1.89, Zr at 2.11 Å"}], "other_minima": [{"uncorrected_energy_over_this_in_hse06_ev": 0.12, "unpaired_electrons": 1}, {"uncorrected_energy_over_this_in_hse06_ev": 0.21, "unpaired_electrons": 1}, {"uncorrected_energy_over_this_in_hse06_ev": 0.28, "unpaired_electrons": 1}], "unpaired_electrons_tried_in_either_method": [1], "starts": {"HSE06": 6, "r²SCAN": 9}, "largest_force_ev_per_angstrom": 0.01, "relaxed_positions_of_atoms_that_moved_over_0.15_angstrom": {"Al15": [-0.17, 1.86, 0.94], "O54": [1.6, 1.6, 0.17], "O72": [3.31, 1.51, 2.3], "Zr108": [3.53, 1.31, 9.32]}}, {"charge": "0", "unpaired_electrons": 0, "lowest_of_the_charges_tried_at_fermi_levels": "above 1.20 eV", "unpaired_electrons_tried_in_either_method": [0], "starts": {"HSE06": 2, "r²SCAN": 3}, "largest_force_ev_per_angstrom": 0.026}]}